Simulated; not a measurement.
{"formula": "Ac2O3", "space_group": "P-3m1", "property": "effective masses", "method": {"name": "r²SCAN without spin–orbit coupling or phonons, as the bare bands' conductivity masses, averaged over each edge's carriers at 300 K", "program": "The DFT code and BoltzTraP2 26.3.1", "known_error": "In our tests against HSE06 with spin–orbit coupling, r²SCAN's mean masses were 8% off for the electrons of 12 semiconductors and 13% off for the holes of nine, which were mostly too light."}, "notes": ["A carrier's mass is the harmonic mean over directions.", "The distance to the next band is the least at one k-point, among the states within 0.1 eV of the edge.", "Spin–orbit coupling on its heavy atoms can change the masses markedly.", "Coordinates of k are in the reciprocal axes of the conventional cell.", "The remaining notes are on the crystal's structure and ground state.", "The gap in r²SCAN is typically 20 to 30% too narrow, by our tests.", "With spin–orbit coupling a gap in r²SCAN is usually too narrow, so it needn't be nearer the real one than the gap without."], "structure": {"cell": {"a": 4.095, "c": 6.315}, "sites": [["Ac", "2d", "1/3", "2/3", 0.2453], ["O", "1a", 0, 0, 0], ["O", "2d", "1/3", "2/3", 0.6445]], "relaxed_in": "r²SCAN", "starting_structure": "a measured one from the Crystallography Open Database"}, "values": {"electron_mass_mₑ": 0.34, "electron_masses_by_direction_mₑ": {"in the ab plane": 0.32, "along c": 0.38}, "electron_density_of_states_mass_mₑ": 0.33, "effective_density_of_conduction_states_at_300_K_per_cm3": 4.8e+18, "conduction_bottom_at": "Γ", "distance_to_the_next_conduction_band_eV": 1.4, "hole_mass_mₑ": 1.9, "hole_masses_by_direction_mₑ": {"in the ab plane": 2.3, "along c": 1.4}, "hole_density_of_states_mass_mₑ": 7.6, "effective_density_of_valence_states_at_300_K_per_cm3": 5.2e+20, "valence_top_at": "near k = (0.26, 0.24, 0.49)", "distance_to_the_next_valence_band_eV": 0.06}, "ground_state": {"method": "r²SCAN", "program": "dft", "energy_above_hull_meV_per_atom": 0, "magnetic_order": "none"}, "run_times": {"this_property": ["r²SCAN single point with band energies, 6 runs (5 atoms, 144 k-points): from 4 s (bands at 1 k-point) to 17 s (bands at 320 k-points) on 4 vCPUs (AMD EPYC), summing to 68 s.", "BoltzTraP2, band interpolation and Boltzmann transport (5 atoms, 5 bands, 450 irreducible k-points): 14 s on 4 vCPUs (AMD EPYC).", "Together these used 5.5 vCPU-minutes."]}}